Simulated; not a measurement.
{"material": "amorphous Sn₀.₈Hf₀.₂O₂ on GaN", "family": "amorphous insulators on GaN and silicon carbide", "design": {"channel": "GaN", "host": "Sn", "guest": "Hf", "share": 0.2, "nitrogen": 0}, "what": "one cell of amorphous Sn₀.₈Hf₀.₂O₂", "formula": "Hf7Sn28O70", "method": "Quenched from the melt with the learned potential PET-MAD, which also gave the vibrations, and relaxed with its cell in r²SCAN (our DFT code). The gap with vibrations is from one snapshot, so its difference from the gap at rest is noisy. A gap is at Γ. It passes over one filled level for every 20 anions, and up to as many empty ones that are spread over fewer than ten atoms. The optical permittivity is from r²SCAN in VASP.", "check_against_measurements": {"summary": "Barriers for holes were compared with 18 photoemission values from three groups, mostly of simple oxides on GaN. A change of insulator within one group's values was 0.63 eV off, against 1.03 eV for predicting no change, but among the metal oxides alone it was hardly better than predicting no change. Barriers for electrons failed the same check (1.6 eV off, no better than no change), and oxynitrides, the interface's own dipole and the other properties are unchecked.", "properties": {"barrier for holes": {"bar": "missed, with an error in a change of 0.63 eV, where 0.5 was allowed and predicting no change gives 1.03", "least_change_taken_as_resolved": "0.65 eV"}}, "failed": {"barrier for electrons": "an error in a change of 1.63 eV, against a bar of 0.50 and 1.60 for predicting no change"}}, "known_limit": "Against 12 measured cases on GaN and SiC, ten of this method's conduction edges were within about 0.8 eV, as often high as low. MgO's was about 3 eV too low, and that of an oxide of Al and Ti 1.5 eV too high. So a change in the barrier for electrons between insulators was no better than predicting none.", "caveats": ["By our own rule, a cell is partly crystallised if its cations' strongest Bragg peak is over half a perfect crystal's. Glassy ones have 0.15 to 0.4 of it, and some lie between.", "The hybrid's gaps of these glasses can miss those of real films by about 2 eV either way. Silica's is 9.9 eV against a measured 8.9 (Afanas'ev and Stesmans, 2000), and MgO's barriers on GaN are 2.3 eV for holes and 0.1 for electrons, against a measured 1.2 and 2.8 (Supardan and colleagues, 2019)."], "quench_ps": 14.4, "partly_crystallised": false, "density_g_cm3": 6.492, "optical_permittivity_zz": 3.807, "gap_ev": {"r2scan": 2.3, "hse06": 3.333, "dielectric_dependent_pbe0": 4.193, "dielectric_dependent_pbe0_with_vibrations": 4.056}, "cations": {"Hf": {"anions_around": 6.0, "median_bond_angstrom": 2.115}, "Sn": {"anions_around": 5.714, "median_bond_angstrom": 2.061}}, "largest_force_left_ev_angstrom": 0.019, "structure_from_learned_potential": {"lattice_angstrom": [[11.312, 0.0, 0.0], [0.0, 11.312, 0.0], [0.0, 0.0, 11.312]], "sites_fractional": [["O", 0.5564, 0.0609, 0.0974], ["O", 0.3879, 0.9266, 0.4164], ["O", 0.268, 0.8434, 0.9113], ["O", 0.1924, 0.6894, 0.0961], ["O", 0.2858, 0.4475, 0.2053], ["O", 0.0854, 0.5603, 0.9189], ["Sn", 0.1697, 0.5128, 0.0872], ["Sn", 0.033, 0.773, 0.0911], ["Sn", 0.4234, 0.533, 0.2961], ["Sn", 0.8925, 0.9124, 0.8234], ["Sn", 0.0948, 0.8262, 0.6369], ["Hf", 0.373, 0.7106, 0.0222], ["Sn", 0.6392, 0.7676, 0.2636], ["O", 0.3981, 0.5611, 0.4764], ["O", 0.3898, 0.2006, 0.5869], ["O", 0.0549, 0.9663, 0.7396], ["Sn", 0.9908, 0.3367, 0.2192], ["O", 0.1212, 0.2937, 0.5967], ["O", 0.1243, 0.9182, 0.1253], ["Sn", 0.6084, 0.9468, 0.972], ["O", 0.9268, 0.7801, 0.6964], ["O", 0.914, 0.1961, 0.1552], ["Sn", 0.0581, 0.1387, 0.6938], ["Hf", 0.3245, 0.2623, 0.2228], ["O", 0.5039, 0.8184, 0.9137], ["O", 0.7324, 0.2814, 0.7285], ["O", 0.7973, 0.7463, 0.3386], ["O", 0.8258, 0.9512, 0.4719], ["O", 0.0147, 0.036, 0.3197], ["O", 0.2704, 0.846, 0.6088], ["Sn", 0.2703, 0.9771, 0.0364], ["Sn", 0.9891, 0.0455, 0.1209], ["O", 0.8255, 0.0531, 0.7296], ["Sn", 0.5646, 0.292, 0.3938], ["O", 0.3912, 0.0538, 0.9363], ["O", 0.3877, 0.8648, 0.1288], ["O", 0.5167, 0.6926, 0.3585], ["O", 0.5399, 0.3106, 0.1023], ["Sn", 0.8687, 0.5961, 0.2598], ["O", 0.7408, 0.8441, 0.8916], ["O", 0.8826, 0.0368, 0.961], ["O", 0.3147, 0.2633, 0.0334], ["O", 0.1555, 0.2442, 0.2838], ["Sn", 0.0721, 0.1664, 0.4234], ["O", 0.4626, 0.1595, 0.324], ["O", 0.7233, 0.2229, 0.4246], ["O", 0.8186, 0.613, 0.8576], ["Hf", 0.9279, 0.8778, 0.356], ["O", 0.7668, 0.3293, 0.9519], ["O", 0.4304, 0.9791, 0.7002], ["Hf", 0.3487, 0.0269, 0.5578], ["O", 0.3998, 0.3595, 0.3581], ["O", 0.3801, 0.6622, 0.8302], ["Sn", 0.0005, 0.434, 0.5437], ["O", 0.308, 0.5331, 0.979], ["O", 0.6545, 0.8145, 0.0925], ["O", 0.9866, 0.2246, 0.8334], ["O", 0.9199, 0.4835, 0.6987], ["O", 0.0541, 0.5095, 0.2338], ["O", 0.9334, 0.5619, 0.4266], ["Sn", 0.4922, 0.5358, 0.6198], ["O", 0.7003, 0.6118, 0.1821], ["O", 0.5552, 0.3678, 0.5603], ["O", 0.5976, 0.442, 0.2969], ["O", 0.6047, 0.0903, 0.5914], ["O", 0.3134, 0.0786, 0.1854], ["Sn", 0.2881, 0.2988, 0.6917], ["Sn", 0.1087, 0.6334, 0.3872], ["Sn", 0.3851, 0.7504, 0.467], ["Sn", 0.8079, 0.1766, 0.869], ["O", 0.1457, 0.5269, 0.5191], ["O", 0.4585, 0.6193, 0.1437], ["Hf", 0.2426, 0.5531, 0.8168], ["Sn", 0.7732, 0.0973, 0.5431], ["O", 0.6075, 0.9302, 0.3104], ["Sn", 0.3921, 0.8272, 0.7708], ["O", 0.4717, 0.7237, 0.624], ["Sn", 0.6656, 0.4304, 0.1263], ["O", 0.635, 0.1093, 0.8881], ["O", 0.1952, 0.3782, 0.823], ["O", 0.9916, 0.7935, 0.9177], ["Hf", 0.7493, 0.4511, 0.8172], ["O", 0.9038, 0.8969, 0.1701], ["O", 0.6177, 0.5184, 0.7331], ["Sn", 0.5646, 0.2318, 0.6797], ["O", 0.1723, 0.0709, 0.5401], ["O", 0.1367, 0.6727, 0.7209], ["O", 0.8331, 0.4266, 0.2008], ["O", 0.8987, 0.6536, 0.0859], ["O", 0.0839, 0.3573, 0.0611], ["O", 0.9455, 0.1521, 0.5563], ["Sn", 0.9789, 0.6396, 0.8024], ["O", 0.0142, 0.7263, 0.2689], ["O", 0.2708, 0.6863, 0.3444], ["O", 0.4554, 0.2755, 0.8077], ["Sn", 0.7405, 0.6874, 0.0018], ["Sn", 0.4623, 0.9961, 0.2435], ["Hf", 0.4798, 0.197, 0.9751], ["O", 0.6603, 0.5262, 0.9743], ["O", 0.0563, 0.7991, 0.4692], ["O", 0.3449, 0.4667, 0.6888], ["O", 0.1272, 0.0964, 0.0103], ["O", 0.976, 0.3207, 0.4021], ["O", 0.2153, 0.1576, 0.7792], ["Sn", 0.1548, 0.2496, 0.9358]]}, "structure_after_r2scan": {"lattice_angstrom": [[11.387, 0.373, -0.27], [0.373, 11.64, -0.014], [-0.27, -0.014, 11.004]], "sites_fractional": [["O", 0.5692, 0.0602, 0.103], ["O", 0.3837, 0.9234, 0.4213], ["O", 0.2777, 0.8443, 0.9131], ["O", 0.1892, 0.6864, 0.0892], ["O", 0.2875, 0.4376, 0.2003], ["O", 0.0748, 0.5578, 0.9098], ["Sn", 0.1644, 0.5139, 0.0824], ["Sn", 0.0306, 0.7795, 0.0939], ["Sn", 0.4322, 0.5065, 0.2869], ["Sn", 0.8722, 0.9248, 0.8281], ["Sn", 0.0845, 0.8398, 0.6521], ["Hf", 0.3613, 0.6923, 0.0129], ["Sn", 0.6435, 0.7602, 0.2778], ["O", 0.3944, 0.5568, 0.4568], ["O", 0.3606, 0.1808, 0.5673], ["O", 0.0421, 0.9739, 0.7572], ["Sn", 0.9995, 0.3415, 0.213], ["O", 0.1178, 0.2881, 0.5929], ["O", 0.1306, 0.9156, 0.1148], ["Sn", 0.5593, 0.9229, 0.9916], ["O", 0.9133, 0.8012, 0.6946], ["O", 0.93, 0.2049, 0.1433], ["Sn", 0.0615, 0.1343, 0.6977], ["Hf", 0.3179, 0.2526, 0.2307], ["O", 0.5103, 0.7747, 0.9128], ["O", 0.7503, 0.2992, 0.7251], ["O", 0.8099, 0.7558, 0.3364], ["O", 0.8327, 0.9586, 0.4747], ["O", 0.0149, 0.0395, 0.3201], ["O", 0.2569, 0.8565, 0.6322], ["Sn", 0.2756, 0.9767, 0.0345], ["Sn", 0.0003, 0.0491, 0.1233], ["O", 0.8136, 0.0669, 0.7309], ["Sn", 0.5682, 0.2747, 0.4042], ["O", 0.4141, 0.0337, 0.9358], ["O", 0.4161, 0.8697, 0.1203], ["O", 0.5259, 0.6867, 0.3652], ["O", 0.5687, 0.3222, 0.0695], ["Sn", 0.8783, 0.6016, 0.2538], ["O", 0.7212, 0.8673, 0.8982], ["O", 0.889, 0.0483, 0.9623], ["O", 0.3274, 0.2486, 0.039], ["O", 0.1555, 0.2401, 0.2932], ["Sn", 0.0635, 0.1691, 0.4281], ["O", 0.473, 0.1586, 0.3097], ["O", 0.7332, 0.2166, 0.4098], ["O", 0.8023, 0.6341, 0.834], ["Hf", 0.9275, 0.8832, 0.355], ["O", 0.7917, 0.3512, 0.9535], ["O", 0.4488, 0.9514, 0.6974], ["Hf", 0.3382, 0.0141, 0.5699], ["O", 0.4036, 0.3466, 0.3615], ["O", 0.3549, 0.654, 0.8222], ["Sn", 0.0028, 0.4345, 0.543], ["O", 0.2991, 0.527, 0.9718], ["O", 0.6544, 0.8085, 0.1048], ["O", 0.994, 0.2281, 0.8347], ["O", 0.9187, 0.4941, 0.6937], ["O", 0.0557, 0.5105, 0.2293], ["O", 0.9404, 0.5686, 0.4286], ["Sn", 0.4782, 0.5202, 0.6146], ["O", 0.7015, 0.604, 0.2076], ["O", 0.5447, 0.3556, 0.5695], ["O", 0.5966, 0.4204, 0.2927], ["O", 0.6038, 0.1234, 0.5768], ["O", 0.3121, 0.0692, 0.1929], ["Sn", 0.2906, 0.2872, 0.6869], ["Sn", 0.1083, 0.641, 0.409], ["Sn", 0.3898, 0.7474, 0.4535], ["Sn", 0.8211, 0.1957, 0.877], ["O", 0.1486, 0.5194, 0.532], ["O", 0.4521, 0.6072, 0.1448], ["Hf", 0.2283, 0.5434, 0.8017], ["Sn", 0.7758, 0.1029, 0.5436], ["O", 0.6089, 0.9199, 0.3299], ["Sn", 0.3914, 0.8104, 0.7653], ["O", 0.456, 0.7047, 0.6214], ["Sn", 0.6775, 0.4393, 0.1255], ["O", 0.6417, 0.1607, 0.8752], ["O", 0.196, 0.3718, 0.8177], ["O", 0.9786, 0.7977, 0.9173], ["Hf", 0.7579, 0.4638, 0.8123], ["O", 0.9124, 0.907, 0.165], ["O", 0.6069, 0.5096, 0.7357], ["Sn", 0.5869, 0.237, 0.7081], ["O", 0.1553, 0.0585, 0.5486], ["O", 0.1204, 0.6776, 0.7172], ["O", 0.8448, 0.4344, 0.1953], ["O", 0.8895, 0.6682, 0.0813], ["O", 0.0961, 0.357, 0.0598], ["O", 0.9406, 0.1602, 0.5599], ["Sn", 0.9654, 0.6534, 0.7953], ["O", 0.018, 0.7263, 0.2704], ["O", 0.2493, 0.7122, 0.3559], ["O", 0.4422, 0.2611, 0.8023], ["Sn", 0.7317, 0.7029, 0.9854], ["Sn", 0.4679, 0.9944, 0.2546], ["Hf", 0.4961, 0.1955, 0.9834], ["O", 0.6744, 0.5417, 0.9753], ["O", 0.0484, 0.8018, 0.4806], ["O", 0.3387, 0.4547, 0.6823], ["O", 0.1375, 0.1009, 0.014], ["O", 0.9722, 0.3267, 0.3977], ["O", 0.2216, 0.1517, 0.7823], ["Sn", 0.1618, 0.2484, 0.9346]]}, "run_times": ["r²SCAN and HSE06 on the channel's crystal in our DFT code (4 atoms): 11 s on 16 vCPUs (Intel Xeon).", "melt, quench and vibrations of the glass with PET-MAD, 6 runs (105 atoms): 2,421 to 2,535 s each on 4 vCPUs (AMD EPYC).", "r²SCAN relaxation of the glass in our DFT code, 6 runs (105 atoms): 154 to 639 s each on 16 vCPUs (AMD EPYC, Intel Xeon).", "levels of the glass in our DFT code, once with HSE06 and twice with dielectric-dependent PBE0, 6 runs (105 atoms): 308 to 719 s each on 16 vCPUs (AMD EPYC, Intel Xeon).", "melt and quench of the insulator on the channel with PET-MAD, 10 runs (297 atoms): 724 to 1,535 s each on 16 vCPUs (AMD EPYC, Intel Xeon).", "r²SCAN relaxation of the stack in our DFT code, 10 runs (387 atoms): 436 to 2,059 s each on 16 vCPUs (AMD EPYC, Intel Xeon)."]}